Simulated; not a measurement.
{"formula": "Sr2IrZn3Ge4", "space_group": "P-4m2", "property": "Bader charges", "method": {"name": "r²SCAN, with Bader's analysis of the density", "program": "our DFT code", "known_error": "In our tests on over 100 crystals, our DFT code's and VASP's mean charges of an element differed by 0.01 e in the median, and by about 0.3 e at most, in perchlorates, where our DFT code's match a calculation with all the electrons."}, "notes": ["Sites are numbered by element in the order of the structure's list, and are given only where an element's atoms differ by 0.05 e or more.", "A Bader charge is not an oxidation state: in a salt it's usually smaller, and in an alloy it also counts how the atoms share the space.", "Our own script averages the atoms' charges, and gives any maximum of the density on a bond between two like atoms of a non-metal or metalloid to those atoms.", "Electrons between the atoms, as in an electride, count as an atom's unless the density has a maximum there.", "The values leave out spin–orbit coupling."], "structure": {"cell": {"a": 4.352, "c": 10.449}, "sites": [["Sr", "2g", 0, 0.5, 0.2485], ["Ir", "1a", 0, 0, 0], ["Zn", "1b", 0.5, 0.5, 0], ["Zn", "2g", 0, 0.5, 0.633], ["Ge", "1c", 0.5, 0.5, 0.5], ["Ge", "1d", 0, 0, 0.5], ["Ge", "2g", 0, 0.5, 0.876]], "relaxed_in": "r²SCAN", "starting_structure": "a calculated one from the Alexandria database"}, "values": {"mean_charges_e": {"Sr": 1.38, "Ir": -1.06, "Zn": 0.05, "Ge": -0.46}, "charges_of_unlike_sites_e": {"Zn1": 0.24, "Zn2": -0.04, "Ge1": -0.55, "Ge2": -0.55, "Ge3": -0.38}, "mean_basin_volumes_Å3": {"Sr": 18.4, "Ir": 24.8, "Zn": 16.3, "Ge": 21.8}}, "ground_state": {"method": "r²SCAN", "program": "our DFT code", "energy_above_hull_meV_per_atom": 94, "magnetic_order": "none"}, "run_times": {"this_property": ["Our DFT code, r²SCAN single point with Bader charges (10 atoms, 432 k-points): 37 s on 4 vCPUs (AMD EPYC)."]}}